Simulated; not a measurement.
{"formula": "CrPd9Te2", "space_group": "P4/mmm", "property": "orbital make-up of the electronic states", "method": {"name": "r²SCAN, with Löwdin's projections of the states", "program": "our DFT code", "known_error": "In our tests on 61 crystals, our DFT code and VASP agreed within 0.05 eV on a centre and 1 point on a share nine times in ten, but another choice of orbitals often changes a share by 10 to 60% of itself, and typically moves a centre by 0.1 eV, or by 0.3 for an early metal's d and 0.7 for a metal's p."}, "notes": ["Our DFT code projects the states on free atoms' orbitals, made orthogonal by Löwdin's method, and our own script averages over energy, so counts and shares are approximate.", "A shell's centre is the mean energy of the middle 80% of its filled states, over all its element's atoms, and its marks are the means around their 10% and 90% points. Its count includes its share of the bonds, so a formally empty shell has one too.", "Energies are from the Fermi level, and states are counted down to −12 eV, or −17 for Cr 3d, Te 5s and Te 5p. A shell may have gaps between its marks, so its centre is a mean and needn't be a level. Weight in a distant band can pull a mark far out, and the centre too.", "Densities of states are of both spins, and are converged to about 5%, except beside narrow peaks and in dips. Those at the Fermi level are averaged over about 0.1 eV, so beside a steep edge they take in its tail.", "The rest of the states lies in shells that aren't named, such as most elements' outer s, or in no orbital, as between the atoms. Most metals' empty p shells aren't projected on, so their neighbours' counts and shares take in part of that weight.", "These states are calculated without spin–orbit coupling, which would split Te 5p.", "The remaining notes are on the crystal's structure and ground state.", "r²SCAN can give a metal moments that are too large, or that the real one lacks, and can choose the wrong order."], "structure": {"cell": {"a": 4.013, "c": 11.98}, "sites": [["Cr", "1a", 0, 0, 0], ["Pd", "1c", 0.5, 0.5, 0], ["Pd", "2e", 0, 0.5, 0.5], ["Pd", "2h", 0.5, 0.5, 0.3344], ["Pd", "4i", 0, 0.5, 0.1592], ["Te", "2g", 0, 0, 0.3216]], "relaxed_in": "r²SCAN", "starting_structure": "a calculated one from the Alexandria database"}, "values": {"filled_shells": {"Cr 3d": {"electrons_per_atom": 4.8, "centre_eV": -1.57, "lower_mark_eV": -4.0, "upper_mark_eV": -0.2}, "Pd 4d": {"electrons_per_atom": 9.3, "centre_eV": -2.73, "lower_mark_eV": -4.7, "upper_mark_eV": -0.9}, "Te 5s": {"electrons_per_atom": 1.8, "centre_eV": -12.43, "lower_mark_eV": -13.6, "upper_mark_eV": -3.4}, "Te 5p": {"electrons_per_atom": 3.8, "centre_eV": -5.4, "lower_mark_eV": -6.9, "upper_mark_eV": -1.3}}, "states_at_the_fermi_level_per_eV_per_atom": 0.8, "mean_states_per_eV_per_atom_in_ranges_from_the_fermi_level": {"−1.5 to 0 eV": 1.13, "−0.3 to 0 eV": 0.96, "0 to 0.3 eV": 0.68, "0 to 1.5 eV": 0.43}, "shares_at_the_fermi_level_percent": {"Pd 4d": 59, "Te 5p": 18, "Cr 3d": 14, "Te 5s": 1, "the rest": 7}, "states_at_the_fermi_level_per_eV_per_atom_of_its_element": {"Cr 3d": 1.33, "Pd 4d": 0.64, "Te 5s": 0.057, "Te 5p": 0.87}}, "ground_state": {"method": "r²SCAN", "program": "our DFT code", "energy_above_hull_meV_per_atom": 75, "magnetic_order": "antiferromagnetic"}, "notes_on_the_results": {"notes": ["Within 1.5 eV of the Fermi level the density of states, per eV and atom and averaged over about 0.1 eV, is highest (1.65) at the lower end of that range. Within 1.5 eV of the Fermi level it is lowest (0.28) at +1.30 eV."]}, "run_times": {"this_property": ["Our DFT code, r²SCAN single point with density of states (24 atoms, 7×7×7 k-mesh, 12×12×12 k-mesh for the density of states, spin-polarised): 6.9 min on 16 vCPUs (Intel Xeon)."]}}